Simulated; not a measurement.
{"formula": "NaAgRuCl6", "space_group": "P-31c", "property": "relaxed structure and formation energy", "method": {"name": "r²SCAN", "program": "dft", "known_error": "On oxides and halides in our tests, it missed measured formation enthalpies by 0.07 eV per atom and volumes by 1% on average. Its competing phases and elements may have used any of our builds. Put on one zero, their energies agreed within 0.13 meV per atom in nine of ten, but about one magnetic run in fifty ended in another state."}, "notes": ["A learned potential took the relaxation's first steps, and DFT finished it. No distortion of lower symmetry was looked for, except any that an order of spins or orbitals brings, so the crystal may be unstable against one.", "The hull is built from a list of measured and predicted phases of these elements, in the same method. Most of those were relaxed by a learned potential and then loosely by DFT, which in a few left the potential's cell as it was.", "In our tests the cohesive energies of 22 transition metals missed by 0.4 eV per atom on average, and a compound carries its elements' errors in proportion.", "The formation energy is relative to bcc Na, fcc Ag, hcp Ru and Cl₂ molecules.", "Our list of phases has no other structure of this formula, so none was compared.", "The calculation leaves out spin–orbit coupling, which is strong on Ru, and can change or remove the moments, and with them the order and any gap.", "r²SCAN can choose the wrong magnetic order, or give one to a crystal that really has none."], "caution": "Some of these results are doubtful; see the notes after them.", "values": {"formation_energy_eV_per_atom": -1.009, "energy_above_hull_meV_per_atom": 19, "cohesive_energy_eV_per_atom": 3.01, "band_gap_eV": 0.19, "gap_is_direct": false, "least_direct_gap_eV": 0.21, "density_g_per_cm3": 3.51, "volume_Å3_per_atom": 23.4, "magnetic_order": "antiferromagnetic", "kind_of_order_is_decided_in_this_method": false, "net_moment_μB_per_formula_unit": 0.0, "dimensions_of_bonding": 3, "is_polar": false, "nearest_neighbours_Å": {"Ru–Cl": 2.35, "Na–Cl": 2.72, "Ag–Cl": 2.74}, "neighbours": {"Na": "6 Cl at 2.72 Å [NaCl₆ octahedron, angles 76 to 97°]", "Ag": "6 Cl at 2.74 Å [AgCl₆ octahedron, angles 86 to 94°]", "Ru": "6 Cl at 2.35 Å [RuCl₆ octahedron]", "Cl": "1 Ru at 2.35 Å, 1 Na at 2.72 Å and 1 Ag at 2.74 Å"}, "shortest_distances_of_other_pairs_Å": {"Na–Ru": 3.79}, "lowest_mixture_of_other_formulas": [{"formula": "Ag2RuCl6", "space_group": "R-3", "share_of_atoms": 0.5, "formation_energy_eV_per_atom": -0.701, "structure_is_by_analogy": true}, {"formula": "Na2RuCl6", "space_group": "P2_1/c", "share_of_atoms": 0.5, "formation_energy_eV_per_atom": -1.355, "structure_is_from": "Alexandria"}], "energy_above_that_mixture_meV_per_atom": 19}, "structure": {"cell": {"a": 6.558, "c": 11.309}, "sites": [["Na", "2c", "1/3", "2/3", 0.25], ["Ag", "2b", 0, 0, 0], ["Ru", "2d", "2/3", "1/3", 0.25], ["Cl", "12i", 0.0437, 0.374, 0.629]], "relaxed_in": "r²SCAN", "before_relaxation": {"source": "a calculated one from the Alexandria database", "space_group": "P-31c", "cell": {"a": 6.645, "c": 11.339}, "sites": [["Na", "2c", "1/3", "2/3", 0.25], ["Ag", "2b", 0, 0, 0], ["Ru", "2d", "2/3", "1/3", 0.25], ["Cl", "12i", 0.0452, 0.3767, 0.6289]]}}, "notes_on_the_results": {"notes": ["Through its 6 Cl, Na shares edges with 3 Ru, and corners with 6 Ag. Through its 6 Cl, Ag shares corners with 6 Na and 6 Ru. Through its 6 Cl, Ru shares edges with 3 Na, and corners with 6 Ag.", "The magnetic order is undecided, since the lowest states are too close to rank with confidence.", "The starting structure's symmetry leaves electrons in a partly filled degenerate level, so strains that split it were tried too, and led to this state.", "A distortion to a lower symmetry strains the crystal by up to 0.5% and shifts atoms by up to 0.04 Å, which is averaged out in the structure that is given.", "The band gap is indirect, from Γ to M. The least direct gap lies at M.", "Without a U, the gap in r²SCAN of a compound with moments on an open d shell can be several times too narrow."]}, "run_times": {"relaxation_and_ground_state": ["The learned potential PET-MAD, first guess at the structure, which DFT may not use (18 atoms): 17 s on 4 vCPUs (Intel Xeon).", "r²SCAN single point, 4 runs (18 atoms): from 14 s (75 k-points, light settings) to 23 s (75 k-points, spin-polarised, light settings) on 4 vCPUs (Intel Xeon), summing to 79 s.", "r²SCAN single point, 24 runs (spin-polarised): from 7 s (18 atoms, 100 k-points, light settings) to 2.8 min (36 atoms, 160 k-points) on 16 vCPUs, summing to 15 min.", "r²SCAN relaxation, 5 runs (spin-polarised): from 23 s (18 atoms, 144 k-points, 5 steps) to 74 s (36 atoms, 24 k-points, 5 steps) on 16 vCPUs (Intel Xeon), summing to 5.0 min.", "r²SCAN single point (18 atoms, 48 k-points, spin-polarised, light settings): 29 s on 4 vCPUs (Intel Xeon).", "r²SCAN single point with band energies, 2 runs (18 atoms, 96 k-points, spin-polarised): 31 s (bands at 10 k-points) and 1.7 min (bands at 78 k-points) on 16 vCPUs (Intel Xeon).", "Together these used 6.1 vCPU-hours."]}}